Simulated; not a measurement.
{"formula": "In2HfS3", "space_group": "P2_1/m", "property": "optical response and colour of a metal", "method": {"name": "r²SCAN+rVV10", "program": "dft", "known_error": "In our tests on 21 metals, its reflectance near 633 nm missed the measured one by 4 percentage points in the median, but by 19 to 28 in copper, TiN and AuAl₂, and in an earlier test by 38 in VN."}, "notes": ["The spectrum is that of independent particles, without local fields or spin–orbit coupling. The free electrons' damping isn't calculated, but taken as 0.1 eV. The transitions between bands are smeared by 0.1 eV, and their lifetimes, which would smooth peaks and dips, are left out.", "A reflectance is a flat surface's at normal incidence, and the colour is that of its mirror reflection in daylight. They and ε are means over polarisations. The film is free-standing and has that mean ε, and the sunlight is AM1.5G. The sphere is far smaller than the wavelength, and a value for a range is a mean over photon energy.", "Local fields would change ε most for light polarised perpendicular to its chains."], "caution": "Some of these results are doubtful; see the notes after them.", "structure": {"cell": {"a": 8.917, "b": 3.674, "c": 9.018, "beta": 100.08}, "sites": [["In", "2e", 0.0002, 0.25, 0.1793], ["In", "2e", 0.7543, 0.25, 0.5494], ["Hf", "2e", 0.4094, 0.25, 0.8263], ["S", "2e", 0.1527, 0.25, 0.6647], ["S", "2e", 0.499, 0.25, 0.3277], ["S", "2e", 0.6729, 0.25, 0.0044]], "relaxed_in": "r²SCAN+rVV10", "starting_structure": "a calculated one, made by putting other elements into a structure from the Materials Project or the Crystallography Open Database and relaxing it with the learned potential PET-OMat"}, "values": {"unscreened_plasma_energy_of_free_electrons_eV": null, "polarisation_of_plasmon_and_onset": "none, as they are those of the mean ε", "lowest_plasmon_eV": null, "interband_onset_eV": 0.55, "reflectance_percent": {"450 nm": 38, "550 nm": 41, "633 nm": 39, "650 nm": 39}, "permittivity_at_633_nm": {"ε1": 12, "ε2": 11}, "interband_ε2": {"0.5 eV": 0.84, "0.75 eV": 0.79, "1 eV": 0.56, "1.25 eV": 1.4, "1.5 eV": 8.9, "2 eV": 11, "3 eV": 11, "5 eV": 8.1}, "colour_CIELAB": {"L*": 70, "a*": -1, "b*": 2, "C*": 3}, "sunlight_absorbed_by_an_opaque_piece_percent": 61, "daylight_through_a_10_nm_film_percent": 35, "width_of_hyperbolic_range_eV": 0.0, "absorption_of_a_small_sphere_in_water_um2_per_um3": {"400 to 700 nm": 9.7, "700 to 1350 nm": 1.4}, "mean_interband_ε2_from_800_to_2500_nm": 2.0}, "ground_state": {"method": "r²SCAN+rVV10", "program": "dft", "energy_above_hull_meV_per_atom": 32, "magnetic_order": "none"}, "notes_on_the_results": {"notes": ["In this method it is a semimetal, whose few free carriers depend on how the Fermi level is smeared. Their plasma energy comes out under 0.1 eV, which is too rough to count as a value, and the plasmon gets none either.", "Up to 8 eV, the mean ε₂ of the transitions between bands has local peaks of 0.99 at 0.6 eV, 12 at 1.7 eV and 13 at 3.1 eV. It first reaches 1 at 0.55 eV.", "At 633 nm, by axis, ε is 12 + 9.3i along b, 12 + 12i at 11° from c and 14 + 11i at 21° from a. Depending on the polarisation, the reflectance runs from 32 to 48%, a contrast of 16 points.", "The absorption of a small sphere of it in water has no strong, clear peak between 0.5 and 5 eV, but rises to 51 μm² per μm³ by 5 eV. The sphere's plasmon needs ε₁ near −3.5 and a small ε₂.", "From 4.92 eV to 6.08 eV, ε₁ is negative for one polarisation and positive for another. But to count as hyperbolic it has to be larger in size than ε₂ in both, and no such range is 0.05 eV wide. Within that stretch it comes nearest at 5.88 eV, where ε is −1.1 + 7.7i at 26° from a and 1.0 + 7.1i along b.", "The remaining notes are on the crystal's structure and ground state.", "The crystal's relaxation moved far from the starting structure.", "The ground state's bands, in r²SCAN+rVV10, touch or overlap only slightly, and that functional can close a real gap."]}, "run_times": {"this_property": ["r²SCAN+rVV10 single point with independent-particle optics (12 atoms, 108 k-points, 91 empty bands): 4.0 min on 16 vCPUs (AMD EPYC)."]}}